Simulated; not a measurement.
{"step": "Ti(NH)Cl4* → TiCl4* + NH*", "face": "TiN(100)", "about": "Part of a network of reactions for the thermal atomic layer deposition of TiN on itself. The slab was cut from the crystal at rev-vdW-DF2's lattice (a = 4.230 Å), and is 6.4 Å thick, with its lowest 50% of atoms held and N and Ti outermost. In rev-vdW-DF2 it had the lowest surface energy of 6 endings with the film's own formula, of 6 low-index faces that aren't polar, each in its smallest cell. In rev-vdW-DF2's tests of this slab with Cl, CO and an adatom, a finer k-mesh than the energies' moved an energy of adsorption by up to 0.03 eV (1.4%), a wider cell (where the site was the same) by 0.010 eV (0.5%), and more held layers by 0.12 eV (6.2%), where the percentages are of those energies' mean size. Its low work function can bring the program's warning of density in the vacuum, but 7.5 Å more vacuum moved the energies of NH₃, NH₂ and Br by under 0.001 eV (0.1% of their binding). Vibrations are taken on a rigid slab, so by the reduced mass the stretch of a bond to one of its N, other than H's, can be a quarter or more too low.", "method": "Plane-wave PAW DFT in our DFT code. rev-vdW-DF2 made the structures and vibrations, from starts that learned potentials proposed, and r²SCAN+rVV10, optB88-vdW and RPBE are single points on those structures. optB88-vdW is close kin to rev-vdW-DF2, so their agreement shows little, and RPBE has no dispersion, so it binds large fragments too weakly. A star marks what is adsorbed. Each fragment is alone in its cell on a clean face, where a film that grows is crowded and rough. Energies are electronic, with no zero-point energy unless they say so. The slab is Ti48N48, with its lowest 48 atoms held, in a cell of 1.07 nm² by 25 Å, with a dipole correction. Its k-mesh is 2×2 shifted for structures and 3×3 for energies, which are extrapolated from a Gaussian smearing of 0.2 eV. Each energy had a search for lower electronic states. rev-vdW-DF2's also tested for a magnet, and the other methods have spin only where it found one. Wavenumbers are with the slab held still, so by the reduced mass the stretch of a bond to one of its atoms is too low, by up to about half where that atom is much the lighter. Reactants and products are each at their lowest found, and apart, from runs that aren't among those timed here. For a metal complex that any cycle doses, a whole silane, H2, O2, O3 and N2O, that is only among the forms in which it lands from the gas. Atoms count as bonded within 1.22 times the sum of their covalent radii plus 0.1 Å, and hollows of different stacking aren't told apart.", "search": "The learned potential PET-MAD began 18 scans and 40 guesses with the bonds half made, and refined the lowest, which it also tried at 24 other places. Another learned potential climbed from 32 copies of the lowest tops. DFT tried 3 of the lowest paths, and a lower one may exist. Moves between sites and conformers are taken to be faster than the step. One calculator jumped between all these structures, which is the likely cause of any warning on its trajectory's energy.", "known_errors": ["Against 15 barriers of small molecules on Ru, Rh, Ir and NiAl, derived from measurements (three are those of functionals that match molecular beams, one of them RPBE), the mean absolute error was 0.41 eV (46% of the mean size) in rev-vdW-DF2, 0.50 (55%) in r²SCAN+rVV10, 0.35 (39%) in optB88-vdW and 0.16 (18%) in RPBE. On average rev-vdW-DF2 put the 7 from the gas 0.56 eV (77%) too low, the 5 splittings on the surface 0.29 eV (31%) too low and the 3 recombinations 0.28 eV (22%) too high. In rev-vdW-DF2, 29 differences between them of over 0.2 eV (0.87 on average) were 58% off, and 86% had the right sign. So rev-vdW-DF2 missed our pass mark (0.2 eV and 25%, with differences under 50% off and 85% right in sign). RPBE met it. Trends between faces are barely tested. No measured case had a halogen, a precursor or a large ligand, or was on Mo or a silicide.", "In all 26 whole reactions that were checked against tabulated enthalpies (of metal halides, carbonyls and RuO₄), all four methods put the way from the gaseous precursor to the film too far uphill, by a mean 1.6 to 1.9 eV a molecule (47% to 57% of the mean size). Their spread doesn't show this error, and how it's shared among the steps is unknown.", "A random 162 steps were searched again on PET-MAD alone, about three times as hard and from another seed. In rev-vdW-DF2 its top was over 0.1 eV lower (about 14% of a typical barrier) in 24, and that much higher in 11. Only 10 of the lower ones were converged saddles that lead to the products, and those were at most 0.5 eV lower.", "As a test of the program alone, VASP made r²SCAN+rVV10 single points on the same structures for 1099 steps of smaller fragments without spin. Its barriers differed from our DFT code's by a mean 0.004 eV (0.6% of their mean size), and by at most 0.03."], "outcome": "The top is a saddle that was converged on DFT's forces, with a negative curvature along its mode. DFT relaxations from its two sides gave the structures before and after it. Those could stop at 0.05 eV/Å, so either may be a shelf and no true minimum.", "top_above_the_reactants_eV": {"rev-vdW-DF2": 1.99, "r²SCAN+rVV10": 2.13, "optB88-vdW": 1.99, "RPBE": 2.06, "range": "0.14 eV, 7% of their mean size (0.14 eV without RPBE)"}, "reaction_energy_eV": {"rev-vdW-DF2": 0.31, "r²SCAN+rVV10": 0.31, "optB88-vdW": 0.27, "RPBE": 0.3, "range": "0.04 eV, 13% of their mean size (0.04 eV without RPBE)", "signs": "agree"}, "rates": {"about": "By transition-state theory, at kT/h over the highest in free energy of the top and the two sides, with no tunnelling, diffusion or count of equivalent paths. Where two fragments meet, a constant is per site, and is to be multiplied by both coverages. The adsorbate's atoms vibrate harmonically on a rigid slab, with imaginary modes and those under 50 cm⁻¹ raised to that, which understates the entropy of what is loosely bound.", "°C": [200, 300, 400], "forward": {"rev-vdW-DF2_zero_point_change_to_the_top_eV": -0.02, "rev-vdW-DF2_prefactor_over_the_top_at_300_°C_per_s": "3.8e+12", "log10_rate_constant_per_s": {"rev-vdW-DF2": [-8.4, -4.7, -2.2], "r²SCAN+rVV10": [-10.0, -6.0, -3.2], "optB88-vdW": [-8.5, -4.8, -2.2], "RPBE": [-9.2, -5.4, -2.7], "range": [1.6, 1.3, 1.0], "range_without_RPBE": [1.6, 1.3, 1.0]}}, "backward": {"rev-vdW-DF2_zero_point_change_to_the_top_eV": -0.01, "rev-vdW-DF2_prefactor_over_the_top_at_300_°C_per_s": "4.2e+12", "log10_rate_constant_per_s": {"rev-vdW-DF2": [-5.1, -2.0, 0.1], "r²SCAN+rVV10": [-6.6, -3.3, -0.9], "optB88-vdW": [-5.6, -2.5, -0.2], "RPBE": [-6.1, -2.8, -0.5], "range": [1.5, 1.3, 1.0], "range_without_RPBE": [1.5, 1.3, 1.0]}}}, "in_rev-vdW-DF2": {"apart": {"Ti(NH)Cl4*": "Ti to 1 N and 4 Ti; Cl to 1 Ti (×3); N to 1 Ti", "TiCl4*": "Ti to 1 N and 4 Ti; Cl to 1 Ti (×4)", "NH*": "N to 1 Ti"}, "along_the_path": {"before": {"eV_against_the_top_on_the_structures_mesh": -2.03, "parting_Ti1–N6_Å": 1.86, "bonded": "Ti to 1 N and 4 Ti; Cl to 1 Ti (×3); N to 1 Ti"}, "top": {"eV_against_the_top_on_the_structures_mesh": 0.0, "parting_Ti1–N6_Å": 3.02, "bonded": "Ti to 1 N and 4 Ti; Cl to 1 Ti (×3); N to 2 Ti"}, "after": {"eV_against_the_top_on_the_structures_mesh": -0.03, "parting_Ti1–N6_Å": 3.62, "bonded": "Ti to 1 N and 4 Ti; Cl to 1 Ti (×3); N to 2 Ti"}}, "at_the_top": {"bonds_to_the_slab_Å": {"Ti1–N(s)": [2.1], "Ti1–Ti(s)": [2.96, 3.08, 3.19, 3.23], "Cl2–Ti(s)": [2.43], "Cl3–Ti(s)": [2.48], "Cl5–Ti(s)": [2.45], "N6–Ti(s)": [1.98, 2.12]}, "own_bonds_Å": {"Ti1–Cl2": 2.45, "Ti1–Cl3": 2.4, "Ti1–Cl4": 2.26, "Ti1–Cl5": 2.38, "N6–H7": 1.03}, "bader_charge_e": -1.54, "bader_charges_e": {"Ti1": 1.76, "Cl2": -0.64, "Cl3": -0.62, "Cl4": -0.56, "Cl5": -0.62, "N6": -1.19, "H7": 0.32}, "work_function_eV": {"clean": 3.17, "with_it": 5.1}, "d_band_centre_of_the_bonded_atoms_when_clean_eV": 0.79, "largest_move_of_a_slab_atom_Å": 0.31, "wavenumbers_cm-1": "40i 57 79 84 109 145 166 172 190 193 229 230 254 292 305 314 390 515 597 765 3271", "structure_Å": "Ti1 0.00 0.00 2.23; Cl2 0.38 -2.41 2.43; Cl3 -2.32 -0.54 2.48; Cl4 1.09 0.15 4.21; Cl5 -0.63 2.29 2.40; N6 2.61 1.39 1.60; H7 3.26 0.93 2.27; Ti(s) -0.60 1.99 -0.03; Ti(s) 1.99 0.29 0.07; Ti(s) -2.26 -0.58 0.00; Ti(s) 0.27 -2.27 0.01; N(s) -0.12 -0.13 0.14; Ti(s) 3.47 2.65 0.12"}}, "run_times": ["a search for a fragment's poses with the learned potential PET-MAD (103 atoms): 474 s on 16 vCPUs (Intel Xeon).", "a search for a step's saddles with the learned potential PET-MAD (103 atoms): 2,731 s on 16 vCPUs (Intel Xeon).", "rev-vdW-DF2 search for a saddle and its ends in our DFT code, with the learned potential PET-MAD choosing the steps, 2 runs (103 atoms): 766 to 1,579 s each on 16 vCPUs (AMD EPYC, Intel Xeon).", "rev-vdW-DF2 relaxation of a slab in our DFT code (96 atoms): 72 s on 16 vCPUs (Intel Xeon).", "rev-vdW-DF2 single point on a slab in our DFT code, with a search for lower electronic states, 3 runs (96 to 103 atoms): 53 to 1,081 s each on 16 vCPUs (AMD EPYC, Intel Xeon).", "r²SCAN+rVV10 single point on a slab in our DFT code, with a search for lower electronic states, 2 runs (96 to 103 atoms): 141 to 230 s each on 16 vCPUs (AMD EPYC, Intel Xeon).", "optB88-vdW single point on a slab in our DFT code, with a search for lower electronic states, 2 runs (96 to 103 atoms): 53 to 55 s each on 16 vCPUs (AMD EPYC).", "RPBE single point on a slab in our DFT code, with a search for lower electronic states, 2 runs (96 to 103 atoms): 99 to 125 s each on 16 vCPUs (Intel Xeon).", "searches for saddles and their ends with a learned potential, and not DFT (103 atoms): 19 s on one shared H100.", "rev-vdW-DF2 force constants of an adsorbate by finite differences in our DFT code, 2 runs (103 atoms): 239 to 555 s each on 16 vCPUs (AMD EPYC, Intel Xeon)."]}